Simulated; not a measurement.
{"formula": "Rb3Sb2Br9", "space_group": "P-3m1", "property": "relaxed structure and ground state", "method": {"name": "r²SCAN0", "program": "dft", "in_general": "The crystal is relaxed with density functional theory in a plane-wave PAW code, using r²SCAN0, a hybrid of r²SCAN with a quarter of exact exchange, with spin. DFT starts from a learned potential's guess (PET-MAD or PET-OMat) where that lies near the starting structure, and from the starting structure too where the guess goes far. A few collinear magnetic orders are tried wherever a moment survives, and the relaxation keeps the starting symmetry unless such an order lowers it. All this is at 0 K, for perfectly ordered crystals, without zero-point energy, spin–orbit coupling, a Hubbard U or long-range dispersion forces. Here r²SCAN relaxes each crystal first and searches its magnetic orders. r²SCAN0 then relaxes it again on a coarser k-mesh, and its energy is corrected to the usual mesh by the change that r²SCAN shows between the two. In HSE06, where we tested it, that leaves an error of about 2 meV per atom in an insulator, and up to 20 in a metal. Where both functionals give a crystal no moments and a gap of over 0.15 eV, and r²SCAN shows that the coarser mesh displaces its structure, that is corrected in the same way.", "caveats": ["Here k is in the reciprocal axes of the conventional cell. r²SCAN0 is meant for wide gaps. In our tests, those that it put under 5 eV were 0.8 eV too wide on average."]}, "values": {"volume_Å3_per_atom": 36.99, "density_g_per_cm3": 3.91, "formation_energy_eV_per_atom": -1.314, "band_gap_eV": 3.18, "least_direct_gap_eV": 3.21, "magnetic_order": "none"}, "structure": {"cell": {"a": 7.865, "c": 9.666}, "sites": [["Rb", "1a", 0, 0, 0], ["Rb", "2d", "1/3", "2/3", 0.3267], ["Sb", "2d", "1/3", "2/3", 0.8081], ["Br", "3e", 0.5, 0, 0], ["Br", "6i", 0.1706, 0.8294, 0.6596]], "relaxed_in": "r²SCAN0", "starting_structure": "a calculated one from the Materials Project", "before_relaxation": {"space_group": "P-3m1", "cell": {"a": 7.853, "c": 9.705}, "sites": [["Rb", "1a", 0, 0, 0], ["Rb", "2d", "1/3", "2/3", 0.3326], ["Sb", "2d", "1/3", "2/3", 0.8093], ["Br", "3e", 0.5, 0, 0], ["Br", "6i", 0.1687, 0.8313, 0.6597]]}}, "notes_on_the_results": {"notes": ["Relaxed Rb₃Sb₂Br₉: space group P-3m1, 14 atoms in the primitive cell, 36.99 Å³ per atom, 3.91 g/cm³", "Neighbours: Rb1 has 12 Br (6 at 3.93 and 6 at 4.03 Å) [RbBr₁₂ cuboctahedron]. Rb2 has 12 Br (3 at 3.89, 3 at 3.91 and 6 at 3.94 Å) [RbBr₁₂ cuboctahedron]. Sb has 6 Br (3 at 2.64 and 3 at 2.93 Å). Br1 has 2 Sb at 2.93 Å (180° apart) and 4 Rb (2 at 3.89 and 2 at 3.93 Å). Br2 has 1 Sb at 2.64 Å and 4 Rb (1 at 3.91, 2 at 3.94 and 1 at 4.03 Å).", "Formation energy: −1.314 eV per atom, from bcc Rb (space group Im-3m), rhombohedral Sb (space group R-3m) and solid Br₂ (space group Cmce).", "Magnetism: no moments.", "r²SCAN had relaxed the crystal to 37.16 Å³ per atom.", "Band gap (r²SCAN0): 3.18 eV, indirect, from Γ to a point near k = (0, 0.22, 0.37). The least direct gap is 3.21 eV, at Γ. On this structure r²SCAN's gap is 2.07 eV, and its least direct gap is 2.09 eV. Here k is in the reciprocal axes of the conventional cell. r²SCAN0 is meant for wide gaps. In our tests, those that it put under 5 eV were 0.8 eV too wide on average."]}, "run_times": {"this_calculation": ["r²SCAN single point, 3 runs (14 atoms): from 11 s (18 k-points) to 45 s (18 k-points, spin-polarised) on 4 vCPUs (Intel Xeon), summing to 74 s.", "r²SCAN relaxation (14 atoms, 18 k-points, 6 steps): 40 s on 4 vCPUs (Intel Xeon).", "r²SCAN relaxation (14 atoms, 100 k-points, 2 steps): 6 s on 16 vCPUs (AMD EPYC).", "r²SCAN0 relaxation (14 atoms, 18 k-points, 7 steps): 62 s on 16 vCPUs (AMD EPYC).", "r²SCAN single point with band energies (14 atoms, 18 k-points, bands at 44 k-points): 5 s on 16 vCPUs (AMD EPYC).", "r²SCAN single point with band energies, 2 runs (14 atoms, 18 k-points): 14 s (bands at 12 k-points) and 21 s (bands at 21 k-points) on 4 vCPUs (Intel Xeon).", "r²SCAN0 single point with band energies (14 atoms, 18 k-points, bands at 1 k-point): 61 s on 16 vCPUs (Intel Xeon).", "Together these used 46 vCPU-minutes."]}}